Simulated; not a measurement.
{"formula": "RbAuI3", "space_group": "C2/m", "property": "the gap in a hybrid whose share of exact exchange follows the crystal's screening", "method": {"name": "a dielectric-dependent hybrid, starting from the crystal as relaxed in r²SCAN+rVV10", "program": "dft", "run_in": "DD-r²SCANH", "by_quantity": ["band gap: DD-r²SCANH; without spin–orbit coupling, which may invert its bands"], "in_general": "DD-r²SCANH is r²SCAN with a share 1/ε∞ of exact exchange at every range. Elements beyond Ni bring spin–orbit coupling, except beside some lanthanides. Zero-point motion, narrowing wide gaps by up to 1 eV, is omitted. Allowing for both, over 39 solids (Riemelmoser et al., 2026, Nat. Commun. 17, 8323) its mean error was 0.1 eV for gaps under 4.5 eV and 0.4 above. HSE06 rivals it only below 2 eV. The DFT code gives the permittivity and the levels, and our own scripts find the band edges among them.", "caveats": ["This hybrid has no fitted number, but its authors chose r²SCAN as its base by agreement with measured band gaps, and this crystal may have been among those compared."]}, "caution": "Some of these results are doubtful; see the notes after them.", "values": {"band_gap_by_DD-r²SCANH_in_eV": null, "excess_of_the_least_direct_gap_over_the_band_gap_by_DD-r²SCANH_in_eV": null, "electronic_permittivity_by_r²SCAN": 8.91}, "structure": {"cell": {"a": 13.411, "b": 7.923, "c": 8.559, "beta": 119.11}, "sites": [["Rb", "4i", 0.2265, 0, 0.7223], ["Au", "2a", 0, 0, 0], ["Au", "2d", 0, 0.5, 0.5], ["I", "4i", 0.2221, 0, 0.1485], ["I", "8j", 0.0355, 0.2625, 0.3094]], "relaxed_in": "r²SCAN+rVV10", "starting_structure": "a measured one from the Crystallography Open Database"}, "notes_on_the_results": {"notes": ["The DFT code calculated the crystal as relaxed in r²SCAN+rVV10, with no atom moved, in the dielectric-dependent hybrid DD-r²SCANH, which here is r²SCAN with 11.2% exact exchange at every range.", "That share is the inverse of the electronic permittivity, which by perturbation theory in r²SCAN is 8.91, the mean of the principal values 4.45, 10.15 and 12.13. One share is a rough description of screening that differs so much by direction.", "Band gap in DD-r²SCANH, without spin–orbit coupling: 0.95 eV, indirect, from a point near k = (0.67, 0, −0.44) to the zone-boundary point k = (0.5, 0.5, 0). The least direct gap is 1.03 eV, at a point near k = (0.01, 0.48, 0). Here k is in the reciprocal axes of the conventional cell.", "The gap with the coupling isn't given. With the coupling, r²SCAN's gap is 0.51 eV, but it may be one between inverted bands, which this hybrid would misjudge. In an ordinary gap the coupling makes about the same change in r²SCAN and in the hybrid, and that couldn't be shown here."], "on_the_method": {"caveats": ["The gap with the coupling isn't given. With the coupling, r²SCAN's gap is 0.51 eV, but it may be one between inverted bands, which this hybrid would misjudge."]}}, "run_times": {"this_calculation": ["r²SCAN DFPT permittivity and Born charges with their ground state (10 atoms, 100 k-points, 288-point k-mesh for the density and further k-points of its own for the field's response): 4.2 min on 16 vCPUs (AMD EPYC).", "r²SCAN-based global hybrid single point (10 atoms, 48 k-points): 1.7 min on 32 vCPUs (Intel Xeon).", "r²SCAN-based global hybrid single point with band energies (10 atoms, 48 k-points, bands at 9 k-points): 3.5 min on 32 vCPUs (Intel Xeon).", "r²SCAN+SOC single point with band energies (10 atoms, 36 k-points, with a search for the band edges over many further k-points): 21 s on 16 vCPUs (AMD EPYC).", "Together these used 4.0 vCPU-hours."]}}